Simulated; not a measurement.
{"property": "core-level binding energies and their shifts (XPS)", "surface": "bare monoclinic HfO₂(001)", "species": "SiMe3(NMe2) ((dimethylamino)trimethylsilane), adsorbed whole. Its N is bonded to 1 Hf of the surface. Within the slab 1 Hf–O bond opened.", "structure_from": "r²SCAN+rVV10 in our DFT code relaxed it, after a search with a learned potential. It's a structure in which the adsorbate stays whole, but not the lowest. In that functional it lies at -1.58 eV from the clean slab and the free adsorbate.", "series": ["Core levels after adsorption of trimethylsilyl compounds, Me3SiX, on bare monoclinic HfO₂(001), changing the group X", "Core levels after adsorption of SiMe3(NMe2) on bare HfO₂, changing its form and face", "Core levels after adsorption of SiMe3(NMe2) on monoclinic HfO₂(001), changing how the surface is ended"], "slab": "The slab was cut from the bulk crystal, with 4 trilayers, of which the lowest is held. Its back is bare and relaxed. Here its cell has 64 O, 32 Hf, Si, 5 C, 15 H and N in all, on 1.06 nm², which makes 0.95 of the added species per nm². The clean face is metastable, as a rearranged form of a slab of 96 atoms lies about 0.4 eV lower in r²SCAN+rVV10.", "definition": "A binding energy is the energy that takes one electron out of that atom's core shell, with the other electrons relaxed and the nuclei held, as in the main line of an X-ray photoelectron spectrum (XPS). It counts from the clean face's vacuum level, with the substrate's own lines held where they are on the clean face, as spectra are aligned in practice. A measured spectrum counts from the sample's Fermi level, and so lies several eV lower, so it's the distances between the lines here, the substrate's included, that compare with one. A shift is this line less the other, so that a positive one is a higher binding energy. Its initial-state part is the change in the depth of the shell's Kohn–Sham level without a hole, and its final-state part is the rest, which is negative where the hole is better screened. Satellites, multiplets and vibrations are left out.", "method": "Plane-wave PAW DFT in VASP 6.6.1, in r²SCAN, HSE06 and PBEsol, all on that one structure, with a cutoff of 450 eV, real-space projectors, Gaussian smearing of 0.05 eV, the Γ point, and the Coulomb kernel cut off across the vacuum. The PAW files are O, Hf_sv_GW, Si_GW, C, H and N_GW. Each energy is the difference of two self-consistent total energies, with and without the hole (ΔSCF). The hole is spherical and has no spin, and the rest of the core is frozen. The runs have no spin. The electron leaves the slab. Our own classical correction turns the thin slab, with a hole in every cell, into a thick solid with one hole. It treats the hole as a charge in a layered dielectric (after Komsa and Pasquarello, Phys. Rev. Lett. 110, 095505, 2013), whose permittivity is the slab's own answer to a field in r²SCAN. With a hole the bands' fillings are held, with few or no empty bands, so VASP's warnings of too few bands and of their order are expected. The energy is minimised until a step gains under 3 meV, or for at most 16 steps (twice, if those still gain over 30), in PBEsol from the ground state's orbitals, and then in each other functional from the last one's. That aims at the state which grows out of the ground state, though where the hole pulls an empty level down, electrons can drift into it. Charges are Bader's, from critic2, and count the hole's own. They're only a rough guide to a shift, since a hole makes its atom's basin swell, and the border between two atoms of one element moves easily. So a species' gain of Bader electrons overstates what the hole draws from the slab, most of all where its atom is bonded to the surface. A bond here is a distance within about 0.4 Å of the sum of two covalent radii.", "scale": "The calculation gives only differences, so each functional is made to match one measured line of each element, which no shift depends on: Si 2p3/2 at 107.1 eV in SiH4 gas (our estimate from the 107.3 eV that Ozaki et al., 2016 give for Si 2p, which we take for the doublet's centre); N 1s at 405.52 eV in NH3 gas (as given by Jana and Herbert, 2023); C 1s at 290.84 eV in CH4 gas (as given by Wang and Chong, 2025); Hf 4f7/2 at 14.2 eV from the Fermi level in hafnium (as given by the X-Ray Data Booklet), with HSE06 made to match r²SCAN on HfCl4 gas instead; O 1s at 539.9 eV in H2O gas (as given by Ozaki et al., 2016). ", "known_errors": "Our lab check was on OH, water and small molecules on oxides, half of them on TiO₂. r²SCAN missed 14 measured shifts between two lines of one element in one sample by 0.30 eV on average, or 11% of their mean size (HSE06 by 0.31 eV and PBEsol by 0.29 eV), and by 1.1 at most, and had the right sign in 14 of the 14 of 0.2 eV or more. It missed 4 distances between lines of unlike elements by 0.34 eV on average, or 0.16% (HSE06 by 0.26 eV and PBEsol by 0.53 eV), and by 0.5 at most. That met our own marks. It had no case like this one, with such a species on this sort of substrate, so these values' errors may be larger. A transition metal's own line in a compound is less sure: r²SCAN missed 6 measured shifts of Ti, Cr, Fe and Co between gases by 0.45 eV on average, or 18% (HSE06 by 0.30 eV). The scale of Hf is set in a metallic crystal, and carries over to other materials less well. On such scales r²SCAN's binding energies of gases were off from measurements by -0.1 to +0.1 eV for Sn, -1.2 to -0.3 eV for Ti, -1.1 to -0.3 eV for Cr, +0.3 to +0.4 eV for Fe and +0.2 to +0.9 eV for Co (at most 0.3%), and no other element was tested. A distance between such a line and another element's has that error too, and shifts between like compounds should be surer. On the molecules by which we chose the PAW files, r²SCAN's shifts differed on average from those of all-electron PySCF, whose whole core relaxes, by 0.18 eV for Si (7%; 6 molecules; 0.11 eV in the final-state part alone), 0.04 eV for N (1%; 8 molecules; 0.02 eV in the final-state part alone), 0.05 eV for C (1%; 10 molecules; 0.03 eV in the final-state part alone), 0.04 eV for Hf (2%; 3 molecules; 0.25 eV in the final-state part alone) and 0.03 eV for O (2%; 8 molecules; 0.05 eV in the final-state part alone). In tests on a few insulators and semiconductors, a line moved by 0.03 eV on average and 0.16 at most with the holes twice as far apart, at the same coverage (21 holes, in PBEsol); by 0.03 eV on average and 0.10 at most with a thicker slab (9 holes, in PBEsol); by 0.01 eV on average and 0.08 at most with a finer k-mesh (15 holes, in PBEsol); by 0.03 eV on average and 0.13 at most with a cutoff of 600 eV and exact projectors (9 holes, in r²SCAN). Between our thin slabs of one compound, the distance of the substrate's own lines from each other varies by up to about 0.4 eV (0.7 in SrTiO₃). No shift of a surface species from a free molecule was checked against measurements, and such a one also has the error of the face's vacuum level. The lines are for this coverage, and include the field of the species in the other cells. In three PBEsol tests outside metals, a quarter of the coverage moved a line by 0.14 to 0.37 eV, or 14 to 27% of the species' change to the vacuum level. A line also depends on its structure: bonds 0.02 Å shorter moved one molecule's Hf 4f by 0.22 eV.", "substrate": {"about": "Its own lines are of a hole on one atom near the clean slab's middle, which is only 5 Å under its outermost atoms, moved by their initial-state shifts to the mean of that element's atoms there.", "binding_energy_eV": {"Hf 4f7/2": {"r²SCAN": 22.11, "HSE06": 22.1, "PBEsol": 21.76}, "O 1s": {"r²SCAN": 536.05, "HSE06": 536.04, "PBEsol": 536.18}}, "standard_deviation_of_those_atoms'_levels_in_r²SCAN_eV": {"Hf": 0.02, "O": 0.19}, "electronic_permittivity_in_the_slab's_middle_in_r²SCAN": 4.2, "change_of_the_vacuum_level_from_the_clean_face's_in_r²SCAN_eV": -1.16}, "lines": [{"line": "Si 2p3/2", "atom": "Si1", "which_is": "Si in SiMe3(NMe2), bonded to N and 3 C", "atoms_like_it_with_itself": 1, "bond_lengths_ang": {"N": [1.84], "C": [1.86, 1.87, 1.88]}, "height_over_the_clean_face's_outermost_heavy_atom_ang": 2.5, "binding_energy_eV": {"r²SCAN": 106.53, "HSE06": 106.58, "PBEsol": 106.46}, "shifts": [{"from": "free SiMe3(NMe2)'s Si bonded to N and 3 C", "eV": {"r²SCAN": 0.68, "HSE06": 0.71, "PBEsol": 0.6}, "initial-state_part_in_r²SCAN_eV": 1.75, "final-state_part_in_r²SCAN_eV": -1.07}], "in_r²SCAN": {"bader_charge_without_and_with_the_hole_e": [2.84, 1.96], "species'_gain_of_bader_electrons_with_the_hole": 0.14, "correction_for_the_hole's_images_already_included_eV": 3.56}}, {"line": "N 1s", "atom": "N2", "which_is": "N in SiMe3(NMe2), bonded to 2 C and Si, and to Hf of the surface", "atoms_like_it_with_itself": 1, "bond_lengths_ang": {"C": [1.49, 1.49], "Si": [1.84], "surface Hf": [2.36]}, "height_over_the_clean_face's_outermost_heavy_atom_ang": 1.8, "binding_energy_eV": {"r²SCAN": 405.02, "HSE06": 405.13, "PBEsol": 405.11}, "shifts": [{"from": "free SiMe3(NMe2)'s N bonded to 2 C and Si", "eV": {"r²SCAN": 1.28, "HSE06": 1.37, "PBEsol": 1.22}, "initial-state_part_in_r²SCAN_eV": 2.68, "final-state_part_in_r²SCAN_eV": -1.4}], "in_r²SCAN": {"bader_charge_without_and_with_the_hole_e": [-1.46, -1.3], "species'_gain_of_bader_electrons_with_the_hole": 0.18, "correction_for_the_hole's_images_already_included_eV": 3.45}}, {"line": "C 1s", "atom": "C3", "which_is": "C in SiMe3(NMe2), bonded to 3 H and Si", "atoms_like_it_with_itself": 3, "bond_lengths_ang": {"H": [1.09, 1.09, 1.1], "Si": [1.87]}, "height_over_the_clean_face's_outermost_heavy_atom_ang": 2.3, "binding_energy_eV": {"r²SCAN": 289.68, "HSE06": 289.73, "PBEsol": 289.67}, "shifts": [{"from": "free SiMe3(NMe2)'s C bonded to 3 H and Si (the one at 289.62 eV in r²SCAN, 1.88 Å from its heavy neighbour)", "eV": {"r²SCAN": 0.06, "HSE06": 0.08, "PBEsol": -0.02}, "initial-state_part_in_r²SCAN_eV": 1.24, "final-state_part_in_r²SCAN_eV": -1.18}], "in_r²SCAN": {"bader_charge_without_and_with_the_hole_e": [-0.67, -1.43], "species'_gain_of_bader_electrons_with_the_hole": 0.11, "range_of_the_like_atoms'_initial-state_shifts_from_this_one_eV": [-0.03, 0.13], "correction_for_the_hole's_images_already_included_eV": 3.5}}, {"line": "C 1s", "atom": "C4", "which_is": "C in SiMe3(NMe2), bonded to 3 H and N", "atoms_like_it_with_itself": 2, "bond_lengths_ang": {"H": [1.09, 1.09, 1.09], "N": [1.49]}, "height_over_the_clean_face's_outermost_heavy_atom_ang": 2.3, "binding_energy_eV": {"r²SCAN": 291.43, "HSE06": 291.48, "PBEsol": 291.34}, "shifts": [{"from": "free SiMe3(NMe2)'s C bonded to 3 H and N", "eV": {"r²SCAN": 0.27, "HSE06": 0.31, "PBEsol": 0.2}, "initial-state_part_in_r²SCAN_eV": 1.49, "final-state_part_in_r²SCAN_eV": -1.22}], "in_r²SCAN": {"bader_charge_without_and_with_the_hole_e": [0.24, -0.83], "species'_gain_of_bader_electrons_with_the_hole": 0.13, "range_of_the_like_atoms'_initial-state_shifts_from_this_one_eV": [0.0, 0.06], "correction_for_the_hole's_images_already_included_eV": 3.48}}, {"line": "Hf 4f7/2", "atom": "Hf5", "which_is": "surface Hf bonded to 4 O, and to N of the species", "atoms_like_it_with_itself": 1, "bond_lengths_ang": {"O": [1.98, 2.02, 2.05, 2.09], "species N": [2.36]}, "height_over_the_clean_face's_outermost_heavy_atom_ang": -0.6, "binding_energy_eV": {"r²SCAN": 22.15, "HSE06": 22.16, "PBEsol": 21.8}, "shifts": [{"from": "the substrate's own line", "eV": {"r²SCAN": 0.03, "HSE06": 0.06, "PBEsol": 0.04}, "initial-state_part_in_r²SCAN_eV": -0.03, "final-state_part_in_r²SCAN_eV": 0.06}], "in_r²SCAN": {"bader_charge_without_and_with_the_hole_e": [2.58, 2.68], "correction_for_the_hole's_images_already_included_eV": 3.13}}, {"line": "O 1s", "atom": "O6", "which_is": "surface O bonded to 3 Hf", "atoms_like_it_with_itself": 1, "bond_lengths_ang": {"Hf": [2.02, 2.03, 2.24]}, "height_over_the_clean_face's_outermost_heavy_atom_ang": -2.7, "binding_energy_eV": {"r²SCAN": 535.72, "HSE06": 535.72, "PBEsol": 535.85}, "shifts": [{"from": "the substrate's own line", "eV": {"r²SCAN": -0.32, "HSE06": -0.32, "PBEsol": -0.33}, "initial-state_part_in_r²SCAN_eV": -0.35, "final-state_part_in_r²SCAN_eV": 0.03}], "in_r²SCAN": {"bader_charge_without_and_with_the_hole_e": [-1.31, -0.79], "correction_for_the_hole's_images_already_included_eV": 2.96}}], "agreement_of_the_functionals": {"shifts_whose_sign_they_agree_on": 4, "shifts_whose_sign_they_disagree_on": 0, "other_shifts_within_0.1_eV_of_zero_in_one_or_more": 2, "their_mean_span": "0.08 eV, or 19% of the shifts' mean size"}, "clean_face's_top_atoms'_binding_energies_in_r²SCAN_eV": ["O bonded to 2 Hf, 0.3 Å deep: 535.15", "Hf bonded to 5 O, 0.9 Å deep: 22.14", "Hf bonded to 6 O, 1.1 Å deep: 21.97", "O bonded to 3 Hf, 1.7 Å deep: 536.33", "O bonded to 4 Hf, 2.0 Å deep: 536.36", "O bonded to 4 Hf, 2.6 Å deep: 536.13"], "structure": {"about": "In Å, with z along the outward normal. The atoms with lines are numbered, and the rest of the species and the slab's nearest atoms follow.", "cell_ang": [[10.179, 0.0, 0.0], [0.0, 10.368, 0.0], [0.0, 0.0, 25.0]], "atoms": ["Si1 0.00 0.00 0.00", "N2 -1.21 1.17 -0.74", "C3 1.77 0.56 -0.24", "C4 -2.58 0.84 -0.25", "Hf5 -1.32 1.40 -3.08", "O6 -2.88 2.71 -5.24", "C -0.33 0.03 1.85", "H -1.30 -0.37 2.13", "H 0.42 -0.62 2.31", "H -0.21 1.02 2.31", "C -0.36 -1.74 -0.57", "H -0.65 -2.37 0.28", "H 0.53 -2.20 -1.02", "H -1.18 -1.76 -1.28", "H 2.34 -0.23 -0.73", "H 2.24 0.76 0.73", "H 1.84 1.47 -0.84", "C -0.87 2.56 -0.30", "H -2.80 -0.21 -0.47", "H -3.31 1.47 -0.75", "H -2.66 0.99 0.83", "H 0.09 2.86 -0.72", "H -0.80 2.62 0.79", "H -1.64 3.25 -0.65", "O -0.39 2.80 -4.12", "Hf -1.25 3.65 -5.99", "O -2.32 0.12 -4.28", "Hf -3.50 1.15 -6.36", "O -2.78 2.75 -2.58", "O 0.38 0.21 -2.83", "O -2.89 -2.31 -2.51", "Hf -3.89 3.98 -3.69", "O -7.98 2.90 -2.52", "O 2.43 -2.56 -2.55", "O -2.35 2.60 -7.77", "O -2.42 -5.14 -4.55", "O -5.12 2.32 -6.84", "O -5.48 2.82 -4.17", "Hf -1.65 -3.59 -3.42", "Hf 1.32 -1.28 -3.72", "O -4.81 4.95 -5.50", "Hf -6.78 1.57 -3.41", "O -5.26 0.31 -2.75", "O -0.31 -2.38 -4.16", "O -0.02 2.26 -6.79", "O -1.97 5.14 -7.25", "O -0.17 5.47 -2.76", "Hf 1.03 4.15 -3.63"]}, "run_times": ["the ground state of a slab in VASP, in PBEsol and then r²SCAN and then HSE06, with its answer to a field (118 atoms): 2,626 s on 16 vCPUs (AMD EPYC).", "a core hole of a slab in VASP, in PBEsol and then r²SCAN and then HSE06, 6 runs (118 atoms): 1,278 to 1,726 s each on 16 vCPUs (AMD EPYC, Intel Xeon)."]}